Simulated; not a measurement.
{"title": "On HfF₄(100), SiCl(CH₃)₃ hands one Cl to one Hf atom, and leaves with one of the surface's halogen atoms", "sort": "barrier of a ligand exchange", "process": "A model of a step in thermal atomic layer etching. Materials and reagents are varied systematically, so this pair needn't be a known or workable etch.", "equation": "F* + SiCl(CH₃)₃ → Cl* + SiF(CH₃)₃", "notation": "A star marks what is bound to the surface. Each gas is the one written molecule, though some would condense or form dimers, as those of Al and Ga do strongly.", "surface": "HfF₄(100). The reacting atom is one of the top Hf atoms, chosen for its low coordination. It starts with 6 F as neighbours, of which 1 F is terminal. Only paths that hand the ligand to that atom were searched.", "series": [{"series": "On fluorides and fluorinated surfaces, SiCl(CH₃)₃ hands one Cl to a metal atom, and leaves with one of the surface's halogen atoms", "what_changes": "the surface", "here": "HfF₄(100)"}, {"series": "On surfaces of HfF₄, SiCl(CH₃)₃ hands one Cl to a metal atom, and leaves with one of the surface's halogen atoms", "what_changes": "the face or the site", "here": "HfF₄(100)"}, {"series": "On HfF₄(100), a reagent hands one Cl to one Hf atom, and leaves with one of the surface's halogen atoms", "what_changes": "the reagent", "here": "SiCl(CH₃)₃"}, {"series": "On HfF₄(100), a compound of Si hands one Cl to one Hf atom, and leaves with one of the surface's halogen atoms", "what_changes": "the ligands that stay", "here": "SiCl(CH₃)₃"}, {"series": "On HfF₄(100), Si(CH₃)₃L hands one L to one Hf atom, and leaves with one of the surface's halogen atoms", "what_changes": "the ligand L", "here": "Cl"}], "method": {"slab": "The slab was cut from the crystal, at r²SCAN+rVV10's lattice, as a stoichiometric and nonpolar one whose ending the learned potential PET-MAD chose. Both its sides were relaxed in r²SCAN+rVV10 before its lowest atoms were held. For this record DFT relaxed all but the 54 held atoms of the slab's 160 (Hf₃₂F₁₂₈), in a periodic cell of 12.51 by 12.51 Å at 104° (1.52 nm²) that is 30 Å high.", "dft": "Plane-wave PAW DFT, with a cutoff of 570 eV (around which the plane waves fade out), the Γ point alone, Gaussian smearing of 0.02 eV and a dipole correction. Each gas is one molecule in a box, at the same cutoff. Structures were converged on r²SCAN+rVV10's own forces, to 0.03 eV/Å unless a doubt says otherwise, by our optimiser, in which a learned potential only chooses the next point. Each energy is then a single point with a search for lower electronic states, magnetic ones included. The values in HSE06-D3(BJ), rev-vdW-DF2, RPBE and ωB97M-V are such single points on r²SCAN+rVV10's structures, and not those methods' own minima or saddles. RPBE has no dispersion term, so can put a state that dispersion binds, as it does a large adsorbed molecule, far too high.", "search": "Paths were searched with the potential PET-MAD (PET-MAD-S 1.6, learned from r²SCAN without spin), with D3(BJ) added. From 15 choices of reacting atoms it relaxed 224 poses with the bonds half made, tried to climb from 42 of them to saddles, and drove the bonds from 20 other starts, and found 23 paths, repeats included. The choices were of these sorts: Si goes to a terminal F of the same Hf atom; Si goes to a terminal F that isn't bonded to that Hf atom; Si goes to a bridging F of the same Hf atom; Si goes to a bridging F that isn't bonded to that Hf atom. 3 of the lowest paths were then tried in DFT. The record gives one that runs downhill from the gas if there is one, and otherwise the lowest, preferring those without side reactions. Each saddle has a negative curvature in DFT, and was followed down on both sides. A lower path, or another reaction altogether, may exist. Any barrier between the gas and the path's start wasn't searched for in DFT. Where a path's products lie above its saddle, it was ranked mostly by their energy in the potential. The potential also searched for deeper bound states, from about 30 starts in which the ligand had already passed.", "zero_point_terms": "They are harmonic, from the vibrations of 12 atoms at and around the reacting bonds, with all the others held. None is given for a value whose free molecule isn't wholly among those atoms.", "warnings": "The optimiser's points go through the program's interface for dynamics, which can warn of a trajectory's energy whenever the search jumps to an unrelated structure. A real change of electronic state at a given structure shows against its single point, and is then listed as a doubt."}, "known_errors": ["This sort missed our check against the temperatures at which chlorosilanes begin to exchange Cl for F on fluoride powders, which tests only an order. Over 14 cases, the path's highest point over the free reagent in r²SCAN+rVV10 put 16 of 22 like pairs (73%) in the measured order, where the mark was 75% and chance gives 50%. No other reagent or sort of surface was tested. Si(CH₃)₄, which doesn't react, lay above SiCl₄ on 5 of the 5 fluorides that have both values, where the mark was 5 of 6. No single step's measured barrier was found.", "A search with twice the effort and another seed led DFT to a highest saddle or a product over 0.1 eV lower in 8 of 28 repeated cases (by up to 1.19 eV), and to another sort of outcome in 3. On bare oxides alone, it found a lower one in 4 of 7. A finer k-mesh changed 14 cases' energies by 0.003 eV on average (0.4% of their mean size), and by at most 0.01.", "Molecules and crystals passed our check of the changes between like cases, against measured or tabulated enthalpies, which include the vibrations that these energies lack. r²SCAN+rVV10's mean errors, with their shares of the enthalpies' mean size, were 0.17 eV (5%) for 19 sublimations of halides, 0.10 eV (9%) for 13 gaseous dimers and adducts, 0.31 eV (33%) for 9 gas reactions that each exchange two to four F for Cl (half of it from InF₃ alone) and 0.33 eV (35%) for 4 reactions that form gaseous acetylacetonates. In the first two groups its values mostly lie above the enthalpies. On r²SCAN+rVV10's structures the four shares were 4, 8, 50 and 52% in HSE06-D3(BJ); 11, 10, 39 and 46% in rev-vdW-DF2; 43, 42, 41 and 53% in RPBE; 4, 5, 35 and 24% in ωB97M-V.", "Energies are electronic ones, extrapolated to no smearing, with no zero-point, thermal or entropy terms and no spin–orbit coupling. They hold for this slab and coverage, and the slab's size wasn't varied for this case."], "reacting_bonds": {"site_and_mechanism": "Si goes to a terminal F of the same Hf atom", "bonds_to_form": ["Cl162–Hf30", "Si161–F148"], "bonds_to_break": ["Si161–Cl162"], "bonds_free_to_break_or_stay": ["F148–Hf30"]}, "outcome": "One saddle was found on the path. Off this path, a larger rise is the leaving molecule's desorption (with any later settling of the surface), after the exchange, from the most strongly bound state that a separate search found.", "values": [{"quantity": "barrier", "definition": "The energy of the saddle less that of the path's start.", "eV": {"r²SCAN+rVV10": 1.0, "HSE06-D3(BJ)": 1.0, "rev-vdW-DF2": 0.95, "RPBE": 0.85, "ωB97M-V": 0.99}, "agreement": "The slab's 4 methods with dispersion span 0.05 eV, or 5% of r²SCAN+rVV10's value.", "zero_point_term_to_add_eV": {"r²SCAN+rVV10": -0.02}}, {"quantity": "saddle's energy from the gas", "definition": "The energy of the saddle less that of the reactants apart. It's negative where the saddle lies below the gas's level.", "eV": {"r²SCAN+rVV10": -0.13, "HSE06-D3(BJ)": -0.07, "rev-vdW-DF2": 0.05, "RPBE": 1.06, "ωB97M-V": -0.19}, "agreement": "The slab's 4 methods with dispersion disagree on the sign, and span 0.24 eV, or 185% of r²SCAN+rVV10's value. RPBE, without dispersion, has the opposite sign to r²SCAN+rVV10."}, {"quantity": "reverse barrier", "definition": "The energy of the saddle less that of the path's end.", "eV": {"r²SCAN+rVV10": 1.0, "HSE06-D3(BJ)": 0.98, "rev-vdW-DF2": 0.9, "RPBE": 0.89, "ωB97M-V": 1.02}, "agreement": "The slab's 4 methods with dispersion span 0.12 eV, or 12% of r²SCAN+rVV10's value.", "zero_point_term_to_add_eV": {"r²SCAN+rVV10": -0.03}}, {"quantity": "largest rise", "definition": "Each method's own largest rise from one state to a later one, between the reactants and the products, among the path's states that it calculated. In r²SCAN+rVV10 it's from the path's start to the saddle.", "eV": {"r²SCAN+rVV10": 1.0, "HSE06-D3(BJ)": 1.0, "rev-vdW-DF2": 0.95, "RPBE": 1.06, "ωB97M-V": 1.05}, "agreement": "The slab's 4 methods with dispersion span 0.10 eV, or 10% of r²SCAN+rVV10's value.", "zero_point_term_to_add_eV": {"r²SCAN+rVV10": -0.02}}, {"quantity": "adsorption energy", "definition": "The energy of the path's start less that of the reactants apart. It's negative where the gas binds, before it reacts. Only places near the reacting sites were searched.", "eV": {"r²SCAN+rVV10": -1.13, "HSE06-D3(BJ)": -1.08, "rev-vdW-DF2": -0.9, "RPBE": 0.21, "ωB97M-V": -1.18}, "agreement": "The slab's 4 methods with dispersion agree on the sign, and span 0.28 eV, or 25% of r²SCAN+rVV10's value. RPBE, without dispersion, has the opposite sign to r²SCAN+rVV10."}, {"quantity": "reaction energy", "definition": "The energy of the products apart less that of the reactants apart. It's negative where the step releases energy. The surface after was relaxed from this path's end, and may not be in its lowest form.", "eV": {"r²SCAN+rVV10": -0.16, "HSE06-D3(BJ)": -0.15, "rev-vdW-DF2": -0.11, "RPBE": 0.01, "ωB97M-V": -0.16}, "agreement": "The slab's 4 methods with dispersion agree on the sign, and span 0.05 eV, or 31% of r²SCAN+rVV10's value."}, {"quantity": "reaction energy before anything leaves", "definition": "The energy of the path's end less that of the reactants apart.", "eV": {"r²SCAN+rVV10": -1.13, "HSE06-D3(BJ)": -1.06, "rev-vdW-DF2": -0.85, "RPBE": 0.17, "ωB97M-V": -1.21}, "agreement": "The slab's 4 methods with dispersion agree on the sign, and span 0.36 eV, or 32% of r²SCAN+rVV10's value. RPBE, without dispersion, has the opposite sign to r²SCAN+rVV10."}, {"quantity": "desorption energy of what leaves", "definition": "The energy of the products apart less that of the path's end. It includes the surface's relaxation afterwards, and no barrier to it was searched for.", "eV": {"r²SCAN+rVV10": 0.97, "HSE06-D3(BJ)": 0.91, "rev-vdW-DF2": 0.75, "RPBE": -0.15, "ωB97M-V": 1.05}, "agreement": "The slab's 4 methods with dispersion agree on the sign, and span 0.30 eV, or 31% of r²SCAN+rVV10's value. RPBE, without dispersion, has the opposite sign to r²SCAN+rVV10."}, {"quantity": "energy of the deepest bound state that a separate search found", "definition": "From the reactants apart. The potential proposed it, and DFT relaxed it. The way into it wasn't calculated. In it the exchange is done, and the molecule that is to leave is still adsorbed. It has the bonds Hf25–F148 2.19, Hf30–Cl162 2.31, F148–Si161 1.72, Si161–C163 1.84, Si161–C167 1.84 and Si161–C171 1.84 Å.", "eV": {"r²SCAN+rVV10": -1.51, "HSE06-D3(BJ)": -1.42, "rev-vdW-DF2": -1.19, "RPBE": -0.07, "ωB97M-V": -1.54}, "agreement": "The slab's 4 methods with dispersion agree on the sign, and span 0.35 eV, or 23% of r²SCAN+rVV10's value. RPBE, without dispersion, has the same sign as r²SCAN+rVV10."}, {"quantity": "rise from that state", "definition": "The energy of the leaving gas and the surface after the step, less that state's. It is the leaving molecule's desorption (with any later settling of the surface), after the exchange, from the most strongly bound state that a separate search found. It matters only if the molecule reaches that state. The other values count from the path's own states.", "eV": {"r²SCAN+rVV10": 1.35, "HSE06-D3(BJ)": 1.27, "rev-vdW-DF2": 1.08, "RPBE": 0.08, "ωB97M-V": 1.38}, "agreement": "The slab's 4 methods with dispersion span 0.30 eV, or 22% of r²SCAN+rVV10's value."}], "rate_constants": {"about": "log₁₀ of rates in s⁻¹ over one saddle at one site, by harmonic transition-state theory. Each takes its method's energies, and r²SCAN+rVV10's quantum vibrations of the atoms that the zero-point terms cover, with those under 50 cm⁻¹ raised to that. The spread is that of the methods with dispersion. It isn't the whole error, since tunnelling, other paths, anharmonic motion and the other atoms' entropy are left out. None is given where a barrier is too low for the theory, or from a molecule that the method binds by under 3kT. They haven't been checked against measurements, and aren't rates of growth or etching.", "tables": [{"of": "From the path's start over the saddle. The molecule can desorb instead, so this doesn't rank gases by how readily they react.", "rates": [{"celsius": 150, "log10_per_second": {"r²SCAN+rVV10": 0.7, "HSE06-D3(BJ)": 0.7, "rev-vdW-DF2": 1.4, "RPBE": null, "ωB97M-V": 0.8}, "spread_in_decades": 0.7}, {"celsius": 250, "log10_per_second": {"r²SCAN+rVV10": 3.0, "HSE06-D3(BJ)": 2.9, "rev-vdW-DF2": 3.5, "RPBE": null, "ωB97M-V": 3.1}, "spread_in_decades": 0.6}, {"celsius": 350, "log10_per_second": {"r²SCAN+rVV10": 4.5, "HSE06-D3(BJ)": 4.5, "rev-vdW-DF2": 5.0, "RPBE": null, "ωB97M-V": 4.6}, "spread_in_decades": 0.5}]}, {"of": "Backwards from the path's end over the saddle. The molecule can desorb instead, so this doesn't rank gases by how readily they react.", "rates": [{"celsius": 150, "log10_per_second": {"r²SCAN+rVV10": 1.0, "HSE06-D3(BJ)": 1.1, "rev-vdW-DF2": 2.1, "RPBE": null, "ωB97M-V": 0.7}, "spread_in_decades": 1.4}, {"celsius": 250, "log10_per_second": {"r²SCAN+rVV10": 3.2, "HSE06-D3(BJ)": 3.3, "rev-vdW-DF2": 4.1, "RPBE": null, "ωB97M-V": 3.0}, "spread_in_decades": 1.1}, {"celsius": 350, "log10_per_second": {"r²SCAN+rVV10": 4.8, "HSE06-D3(BJ)": 4.8, "rev-vdW-DF2": 5.5, "RPBE": null, "ωB97M-V": 4.5}, "spread_in_decades": 1.0}]}]}, "states": {"about": "All of these are r²SCAN+rVV10's, unless a key names another method. An atom's number is its place in the cell, and a bonded neighbour is any atom within about 1.3 times the sum of the covalent radii, which at a saddle can be a mere contact. Energies count from the surface before the step, with any arriving gas far away. An imaginary wavenumber is from DFT's curvature along a direction that the optimiser's model gave, so its size is a lower limit. A slab's gap and edges are those of the whole thin slab at its k-points, surface states and underside included, so they aren't the material's own. Where a molecule has no bound empty level, its LUMO is a state of its box. The dipole is the whole cell's, and is positive where its positive end is on top.", "in_order": [{"state": "the surface before the step", "is": "a minimum", "lengths_Å": {"F148–Hf30": 1.87}, "bonded_neighbours_Å": {"Hf30": "F148 1.87, F128 2.01, F134 2.02, F117 2.02, F139 2.04, F109 2.11", "F148": "Hf30 1.87"}, "bader_charges_e": {"Hf30": 2.91, "F148": -0.66}, "gap_eV": {"r²SCAN+rVV10": 6.04, "HSE06-D3(BJ)": 7.61}, "band_edges_from_the_vacuum_eV": {"r²SCAN+rVV10": {"highest_filled": -10.82, "lowest_empty": -4.78}, "HSE06-D3(BJ)": {"highest_filled": -11.98, "lowest_empty": -4.38}}, "dipole_e_Å": 0.0}, {"state": "the arriving gas", "is": "a molecule of SiC₃H₉Cl", "lengths_Å": {"Si161–Cl162": 2.08}, "bonded_neighbours_Å": {"Si161": "C167 1.86, C163 1.86, C171 1.86, Cl162 2.08", "Cl162": "Si161 2.08"}, "bader_charges_e": {"Si161": 2.96, "Cl162": -0.81}, "homo_lumo_gap_eV": {"r²SCAN+rVV10": 7.08, "HSE06-D3(BJ)": 7.34}}, {"state": "the path's start", "is": "a minimum", "energy_eV": -1.13, "lengths_Å": {"Cl162–Hf30": 2.72, "Si161–F148": 3.66, "Si161–Cl162": 2.2, "F148–Hf30": 1.88}, "bonded_neighbours_Å": {"Hf30": "F148 1.88, F134 2.05, F128 2.06, F117 2.06, F109 2.08, F139 2.08, Cl162 2.72", "F148": "Hf30 1.88", "Si161": "C167 1.84, C171 1.85, C163 1.85, Cl162 2.20", "Cl162": "Si161 2.20, Hf30 2.72"}, "bader_charges_e": {"Hf30": 2.9, "F148": -0.68, "Si161": 2.92, "Cl162": -0.74, "sum over the atoms from the gas": 0.14}, "gap_eV": {"r²SCAN+rVV10": 4.29, "HSE06-D3(BJ)": 5.36}, "dipole_e_Å": 0.86}, {"state": "the saddle", "is": "a saddle", "energy_eV": -0.13, "lengths_Å": {"Cl162–Hf30": 2.46, "Si161–F148": 2.13, "Si161–Cl162": 2.68, "F148–Hf30": 2.0}, "angles_deg": {"Si161–Cl162–Hf30": 91, "F148–Hf30–Cl162": 75, "Cl162–Si161–F148": 69, "Hf30–F148–Si161": 125}, "imaginary_wavenumber_per_cm": 176, "bonded_neighbours_Å": {"Hf30": "F148 2.00, F134 2.05, F117 2.05, F128 2.05, F109 2.08, F139 2.10, Cl162 2.46", "F148": "Hf30 2.00, Si161 2.13", "Si161": "C167 1.84, C163 1.84, C171 1.86, F148 2.13, Cl162 2.68", "Cl162": "Hf30 2.46, Si161 2.68"}, "bader_charges_e": {"Hf30": 2.89, "F148": -0.78, "Si161": 2.88, "Cl162": -0.64}, "gap_eV": {"r²SCAN+rVV10": 4.08, "HSE06-D3(BJ)": 5.14}, "dipole_e_Å": 0.88}, {"state": "the path's end", "is": "a minimum", "energy_eV": -1.13, "lengths_Å": {"Cl162–Hf30": 2.4, "Si161–F148": 1.73, "Si161–Cl162": 4.12, "F148–Hf30": 2.1}, "bonded_neighbours_Å": {"Hf30": "F109 2.00, F117 2.06, F128 2.07, F134 2.10, F148 2.10, F139 2.10, Cl162 2.40", "F148": "Si161 1.73, Hf30 2.10", "Si161": "F148 1.73, C163 1.84, C167 1.84, C171 1.84", "Cl162": "Hf30 2.40"}, "bader_charges_e": {"Hf30": 2.87, "F148": -0.85, "Si161": 3.01, "Cl162": -0.63}, "gap_eV": {"r²SCAN+rVV10": 4.22, "HSE06-D3(BJ)": 5.35}, "dipole_e_Å": 1.0}, {"state": "the surface after the step", "is": "a minimum", "lengths_Å": {"Cl162–Hf30": 2.3}, "bonded_neighbours_Å": {"Hf30": "F128 2.00, F134 2.02, F117 2.02, F139 2.03, F109 2.11, Cl162 2.30", "Cl162": "Hf30 2.30"}, "bader_charges_e": {"Hf30": 2.82, "Cl162": -0.57}, "gap_eV": {"r²SCAN+rVV10": 4.67, "HSE06-D3(BJ)": 5.77}, "band_edges_from_the_vacuum_eV": {"r²SCAN+rVV10": {"highest_filled": -9.4, "lowest_empty": -4.73}, "HSE06-D3(BJ)": {"highest_filled": -10.08, "lowest_empty": -4.32}}, "dipole_e_Å": 0.05}, {"state": "the leaving gas", "is": "a molecule of SiC₃H₉F", "lengths_Å": {"Si161–F148": 1.61}, "bonded_neighbours_Å": {"F148": "Si161 1.61", "Si161": "F148 1.61, C163 1.86, C171 1.86, C167 1.86"}, "bader_charges_e": {"F148": -0.88, "Si161": 3.06}, "homo_lumo_gap_eV": {"r²SCAN+rVV10": 7.31, "HSE06-D3(BJ)": 7.63}}]}, "structures": {"about": "Positions in Å of the reacting groups and the atoms that hold them, with the vacuum along +z. The minima and saddles are r²SCAN+rVV10's. The slab is periodic in its plane, so two bonded atoms may be printed a cell apart.", "the path's start": "Hf30 4.29 6.49 17.84; F109 5.40 5.97 16.16; F117 3.79 4.51 18.16; F128 5.77 7.90 18.06; F134 3.49 8.27 17.20; F139 2.80 6.05 16.45; F148 3.61 6.78 19.58; Si161 6.48 5.07 21.08; Cl162 6.48 5.27 18.90; C163 6.22 6.77 21.74; H164 5.26 7.18 21.42; H165 6.21 6.73 22.84; H166 7.02 7.45 21.44; C167 5.09 3.91 21.43; H168 5.04 3.73 22.51; H169 4.13 4.34 21.13; H170 5.22 2.96 20.93; C171 8.17 4.38 21.36; H172 8.33 4.22 22.43; H173 8.28 3.42 20.85; H174 8.94 5.05 20.99", "the saddle": "Hf30 4.21 6.52 17.90; F109 5.40 5.96 16.29; F117 3.92 4.50 18.04; F128 5.81 7.81 18.03; F134 3.55 8.31 17.15; F139 2.81 6.05 16.40; F148 2.62 6.77 19.09; Si161 2.65 6.66 21.22; Cl162 5.05 6.12 20.17; C163 1.61 8.18 21.11; H164 0.82 8.11 20.37; H165 1.17 8.34 22.10; H166 2.22 9.05 20.88; C167 1.83 5.01 21.17; H168 1.38 4.86 22.16; H169 1.06 4.95 20.42; H170 2.55 4.21 21.02; C171 3.71 6.85 22.73; H172 3.02 7.02 23.57; H173 4.31 5.97 22.95; H174 4.37 7.72 22.67", "the path's end": "Hf30 4.37 6.44 17.76; F109 5.32 6.04 16.05; F117 3.56 4.60 18.20; F128 5.72 7.99 18.02; F134 3.47 8.26 17.20; F139 2.83 6.06 16.38; F148 3.28 6.98 19.47; Si161 2.95 6.88 21.17; Cl162 6.12 5.39 19.01; C163 1.51 8.01 21.35; H164 0.66 7.69 20.74; H165 1.17 8.03 22.39; H166 1.78 9.03 21.06; C167 2.60 5.09 21.40; H168 2.34 4.89 22.44; H169 1.76 4.77 20.77; H170 3.47 4.48 21.15; C171 4.53 7.49 21.90; H172 4.45 7.54 22.99; H173 5.36 6.84 21.64; H174 4.76 8.50 21.54", "the deeper bound state": "Hf25 -3.56 12.56 17.86; Hf30 4.20 6.50 17.83; F109 5.35 6.06 16.12; F117 4.29 4.51 18.09; F128 5.98 7.20 18.36; F134 3.71 8.32 17.10; F139 2.75 6.04 16.47; F148 -1.98 11.67 19.08; Si161 -1.57 11.44 20.74; Cl162 3.11 6.88 19.84; C163 -2.73 10.11 21.30; H164 -2.56 9.18 20.77; H165 -2.57 9.93 22.36; H166 -3.77 10.41 21.16; C167 0.19 10.93 20.67; H168 0.56 10.73 21.68; H169 0.32 10.02 20.09; H170 0.82 11.72 20.25; C171 -1.90 13.07 21.53; H172 -1.61 13.02 22.58; H173 -1.33 13.87 21.07; H174 -2.96 13.33 21.49"}, "run_times": ["search for a molecule's low forms with the learned potential OrbMol-v2, 2 runs (14 atoms): 22 to 32 s each on 8 vCPUs (AMD EPYC).", "search for the step's paths with the learned potential PET-MAD and D3(BJ) (174 atoms): 6,535 s on 16 vCPUs (Intel Xeon).", "r²SCAN+rVV10 relaxation, with the learned potential PET-MAD choosing the steps, 13 runs (160 to 174 atoms): 63 to 576 s each on 16 vCPUs (AMD EPYC, Intel Xeon).", "r²SCAN+rVV10 single point, with a search for lower electronic states, 16 runs (160 to 174 atoms): 126 to 674 s each on 16 vCPUs (AMD EPYC, Intel Xeon).", "r²SCAN+rVV10 relaxation of a molecule in the DFT code, with the learned potential PET-MAD choosing the steps, 3 runs (14 atoms): 24 to 39 s each on 8 vCPUs (AMD EPYC, Intel Xeon).", "r²SCAN+rVV10 single point of a molecule in the DFT code, with a search for lower electronic states, 5 runs (14 atoms): 28 to 63 s each on 8 vCPUs (AMD EPYC, Intel Xeon).", "r²SCAN+rVV10 search for saddles and their ends in the DFT code, with the learned potential PET-MAD choosing the steps (174 atoms): 3,826 s on 16 vCPUs (Intel Xeon).", "rev-vdW-DF2 single point of a molecule in the DFT code, with a search for lower electronic states, 4 runs (14 atoms): 23 to 47 s each on 8 vCPUs (AMD EPYC, Intel Xeon).", "RPBE single point of a molecule in the DFT code, with a search for lower electronic states, 4 runs (14 atoms): 9 to 30 s each on 8 vCPUs (AMD EPYC).", "HSE06-D3(BJ) single point of a molecule in the DFT code, with a search for lower electronic states, 4 runs (14 atoms): 28 to 60 s each on 8 vCPUs (AMD EPYC).", "ωB97M-V single point of a molecule in the DFT code, with a search for lower electronic states, 2 runs (14 atoms): 70 to 158 s each on 8 vCPUs (AMD EPYC).", "rev-vdW-DF2 single point, with a search for lower electronic states, 4 runs (160 to 174 atoms): 73 to 151 s each on 16 vCPUs (AMD EPYC, Intel Xeon).", "RPBE single point, with a search for lower electronic states, 4 runs (160 to 174 atoms): 57 to 227 s each on 16 vCPUs (AMD EPYC, Intel Xeon).", "HSE06-D3(BJ) single point, with a search for lower electronic states, 2 runs (160 to 174 atoms): 26 to 28 s each on one H100.", "ωB97M-V single point, with a search for lower electronic states, 3 runs (160 atoms): 65 to 73 s each on one H200.", "rev-vdW-DF2 single points on 4 structures in the DFT code, with a search for lower electronic states (174 atoms): 567 s on 16 vCPUs (Intel Xeon).", "RPBE single points on 4 structures in the DFT code, with a search for lower electronic states (174 atoms): 1,124 s on 16 vCPUs (Intel Xeon).", "HSE06-D3(BJ) single points on 4 structures in the DFT code, with a search for lower electronic states (174 atoms): 6,355 s on 16 vCPUs (Intel Xeon).", "a run of the DFT code that needed more memory (174 atoms): 4,736 s on 16 vCPUs (AMD EPYC).", "ωB97M-V single points on 4 structures in the DFT code, with a search for lower electronic states (174 atoms): 347 s on one H100.", "r²SCAN+rVV10 force constants by finite differences in the DFT code, 5 runs (160 to 174 atoms): 487 to 3,608 s each on 16 vCPUs (AMD EPYC, Intel Xeon).", "r²SCAN+rVV10 force constants by finite differences in the DFT code, 2 runs (14 atoms): 194 to 211 s each on 8 vCPUs (AMD EPYC, Intel Xeon).", "search for bound states with the learned potential PET-MAD and D3(BJ) (174 atoms): 354 s on 16 vCPUs (Intel Xeon).", "ωB97M-V single point, with a search for lower electronic states (174 atoms): 82 s on one H100.", "HSE06-D3(BJ) single point, with a search for lower electronic states, 2 runs (160 atoms): 26 to 29 s each on one H200.", "search for low forms with the learned potential PET-MAD and D3(BJ) (160 atoms): 2,476 s on 16 vCPUs (AMD EPYC).", "r²SCAN+rVV10 relaxation of a molecule in the DFT code, with the learned potential OrbMol-v2 choosing the steps, 2 runs (14 atoms): 19 to 33 s each on 16 vCPUs (AMD EPYC).", "a run of the DFT code that needed more memory, 2 runs (14 atoms): 55 to 87 s each on 8 vCPUs (AMD EPYC).", "ωB97M-V single point of a molecule in the DFT code, with a search for lower electronic states, 2 runs (14 atoms): 18 to 19 s each on one H200."]}